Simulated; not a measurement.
{"what": "Modifying a surface, as before an etch: H replaced by I, on Si(111), with one H on each top Si atom", "coverage": "3 exchanges in the cell, which is 2.6 per nm², or 1/3 for each (1×1) cell of the unreconstructed face", "series": "The coverage changes, through 1, 3, 6 and 9 in the cell.", "method": "Plane-wave PAW DFT in our DFT code, with a smooth cutoff centred on 570 eV, a Γ-centred 3×3 mesh, a dipole correction, and Gaussian smearing of 0.02 eV, extrapolated to zero. Slabs and gases were relaxed in r²SCAN+rVV10. RPBE, rev-vdW-DF2 and HSE06 are single points on the r²SCAN+rVV10 structures and lattice, and of those only rev-vdW-DF2 has dispersion. The cell keeps the untreated lattice, so a modified layer can be strained. Energies have no zero-point, thermal or spin–orbit terms, and none is a barrier. Each slab's energy had a search for lower electronic states, spin-polarised ones included (a lighter one in HSE06). Each gas is the lowest of a few shapes, in each functional's own lowest spin, which needn't be the measured ground state.", "starting_surface": "H₁₈Si₅₄, over 115.2 Å². The slab was cut from the bulk crystal, with 3 bilayers and an H-capped back. The lowest bilayer and its H are held.", "search": "Basin hopping with short anneals, on the learned potentials PET-MAD-XS and PET-MAD-S (1.6), which have no spin, tried 7,043 structures, with the added atoms on the surface, in its bonds and beneath it. The lowest structures on like materials and with other added elements were also tried here, first on a learned potential. The surface's own atoms could move, but none was added or lost beyond the exchange, which fixes only the net composition. A structure didn't count if a molecule had come off (but for a hydride that hydrogen bonds hold), if two like added atoms had bonded, if one lay among the held atoms, or if it stood over 6 Å above the starting top. DFT calculated 4 of them and relaxed 4, with PET-MAD-S choosing the optimiser's steps. The lowest in this cell needn't be the real surface's form, nor one that it can reach.", "known_errors": "This kind's check against measurements passed for structures, and missed for energies and levels. In r²SCAN+rVV10, 25 bond lengths of adatoms on metals, Si and Ge were off by a mean 1.3% (0.03 Å), and the commonest site was right in all 30 layers, though for I on Ni(100) the lowest structure was a rebuilt one, and not the measured overlayer. It overbound H, O, Cl and I on metals by a mean 12% of the bond to the free atom (0.41 eV in 14 cases, against a mark of 8%), and by 28% in the four with a halogen. On those 14, rev-vdW-DF2 erred by 12% and RPBE by 5%. They take the lowest calculated coverage, which can be below the measured one. In r²SCAN+rVV10, eight changes of a work function, ionisation energy or electron affinity were off by a mean 38% (0.51 eV, against a mark of 25%), and 11 of 12 measured signs were right. The largest error was 87% (2.6 eV), for O on diamond, where the search found a rebuilt layer that the real surface needn't have. No binding energy was checked on a semiconductor. Against nine measured enthalpies of reactions among main-group gases, the bare electronic energies were off by a mean 2% (0.16 eV) in r²SCAN+rVV10, 8% in RPBE, 5% in rev-vdW-DF2 and 2% in HSE06. Against four of tungsten's fluorides, which also lack spin–orbit coupling, r²SCAN+rVV10 overbound by a mean 7% (0.9 eV). Removal energies haven't been checked against measurements, and aren't etch rates. They can jump by several eV between coverages, with how well the hole heals. Of about 1,600 whose remaining atoms another calculation also reached, a fifth were over 10% lower with the rest in its lowest known form. RPBE's removal energies can be far below the others'. In one test each on Si, TiN and HfO₂, relaxing the slabs in RPBE at its own volume raised them by 1, 5 and 19% (up to 0.65 eV), which closed under a fifth of that difference. A second search, twice as hard and from another seed, ended over 0.05 eV a cell above or below the first in 3 of 78 plain overlayers, and in 33 of 76 rebuilt layers. Those 33 differed by a median 3% of the mean reaction energy (0.04 eV), and four by over 10%. On the same structures and one k-point, VASP differed from our DFT code by a mean 0.7% in both 173 reaction energies (0.01 eV) and 100 removal energies (0.03 eV).", "lowest_structure_in_r²SCAN+rVV10": "The added atoms lie on the surface, and break none of its back bonds.", "reaction_energies_eV (negative is downhill)": [{"reaction": "H(surface) + HI(g) → I(surface) + H₂(g)", "mean_from_the_starting_surface": {"r²SCAN+rVV10": -1.0, "RPBE": -0.67, "rev-vdW-DF2": -1.0, "HSE06": -0.74}, "methods_on_its_sign": "they agree", "mean_from_1_to_3_in_the_cell": {"r²SCAN+rVV10": -1.0, "RPBE": -0.66, "rev-vdW-DF2": -1.0, "HSE06": -0.73}}, {"reaction": "H(surface) + 1/2 I₂(g) → I(surface) + 1/2 H₂(g)", "mean_from_the_starting_surface": {"r²SCAN+rVV10": -1.05, "RPBE": -0.7, "rev-vdW-DF2": -1.01, "HSE06": -0.82}, "methods_on_its_sign": "they agree"}], "taking_off_an_atom": {"about": "The energy to take one atom of the surface into the gas, alone or with ligands from within 5 Å. PET-MAD-S ranked up to 12 unlike atoms that have enough within that reach, mostly with only their own and the nearest others, and DFT relaxed what the easiest of those left behind. That had no further search, so each value is an upper bound on its reaction's energy in this cell. A lone atom was taken from a modified site. Bonds and moves are net changes, since a like atom can drop into the hole. Only these products were tried.", "from_this_surface": [{"leaves_as": "SiI(g)", "its_unpaired_electrons_in_r²SCAN+rVV10": 1, "energy_eV": {"r²SCAN+rVV10": 6.48, "RPBE": 5.15, "rev-vdW-DF2": 5.91, "HSE06": 6.29}, "methods_on_the_sign": "they agree", "bonds_cut": {"Si–Si": 3}, "its_ligands": "It had 1 of its 1 ligand already.", "atoms_tried": 3, "largest_move_of_the_rest_Å": 0.12, "doubts": ["Some of these results are doubtful; see the notes after them."], "notes_on_the_results": {"doubts": ["It has little or no gap in r²SCAN+rVV10, and the mesh was chosen for a slab with one."]}}, {"leaves_as": "SiI₂(g)", "its_unpaired_electrons_in_r²SCAN+rVV10": 0, "energy_eV": {"r²SCAN+rVV10": 6.93, "RPBE": 5.5, "rev-vdW-DF2": 6.52, "HSE06": 6.56}, "methods_on_the_sign": "they agree", "bonds_cut": {"Si–Si": 3, "Si–H": 1, "Si–I": 2}, "net_bonds_gained_by_the_rest": {"Si–H": 1}, "its_ligands": "It had none of its 2 ligands, and took 2 from other atoms.", "atoms_tried": 1, "largest_move_of_the_rest_Å": 1.96}], "from_the_starting_surface": [{"leaves_as": "SiH(g)", "its_unpaired_electrons_in_r²SCAN+rVV10": 1, "energy_eV": {"r²SCAN+rVV10": 6.97, "RPBE": 5.94, "rev-vdW-DF2": 6.39, "HSE06": 6.96}, "methods_on_the_sign": "they agree", "bonds_cut": {"Si–Si": 3}, "its_ligands": "It had 1 of its 1 ligand already.", "atoms_tried": 2, "largest_move_of_the_rest_Å": 0.11, "doubts": ["Some of these results are doubtful; see the notes after them."], "notes_on_the_results": {"doubts": ["It has little or no gap in r²SCAN+rVV10, and the mesh was chosen for a slab with one."]}}]}, "the_modified_layer": {"about": "All in r²SCAN+rVV10, as means over each group. For the surface's own atoms, two numbers are the values before and after the modification. Bonds are judged by distance. A back bond joins two of the starting surface's atoms, other than H and terminal groups, and counts as broken once it's 25% longer or another atom has gone into it. ICOHP (more negative for a stronger covalent bond, and not a bond energy) and the bond order ICOBI come from our DFT code's own, still provisional projection, and compare only between bonds of the same elements. Bader's charges are left out where their basins are in doubt. Löwdin's depend on the projection, and show only trends.", "added_atoms": [{"atoms": "3 I, bonded to 1 Si", "height_over_those_Å": 2.48, "Bader_charge_e": -0.54, "Löwdin_charge_e": -0.1, "I–Si": {"length_Å": 2.478, "ICOHP_eV": -5.21, "ICOBI": 0.92}}], "lowest_and_highest_added_atom_over_the_starting_top_Å": [0.93, 0.93], "mean_distance_to_the_nearest_like_added_atom_Å": {"I": 6.66}, "the_surface's_atoms": [{"atoms": "3 Si, bonded to 1 I of the added atoms", "rise_Å": -0.05, "Bader_charge_e": [0.67, 0.31], "change_of_Löwdin_charge_e": 0.04, "back_bonds_an_atom": {"before": 3.0, "kept": 3.0}, "kept_back_bonds": {"to": "Si", "length_Å": [2.346, 2.345], "ICOHP_eV": [-5.55, -5.54], "ICOBI": [0.938, 0.913]}}], "broken_back_bonds_in_the_cell": 0}, "levels_eV": {"about": "The edges are the highest filled and lowest empty levels on the mesh, from the vacuum over the top face. The whole slab's are often states of its untreated back. They are a thin slab's, which may be surface states, and aren't the bulk's ionisation energy or electron affinity.", "edges": {"r²SCAN+rVV10": {"before": {"whole_slab": [-4.92, -3.63]}, "after": {"whole_slab": [-5.32, -4.03]}}, "HSE06": {"before": {"whole_slab": [-5.15, -3.44]}, "after": {"whole_slab": [-5.59, -3.88]}}}, "rise_of_the_vacuum_level_over_the_held_atoms'_potential": {"r²SCAN+rVV10": 0.39, "RPBE": 0.35, "rev-vdW-DF2": 0.35, "HSE06": 0.44}}, "other_structures": {"others_that_r²SCAN+rVV10_relaxed_to_within_0.01_to_0.2_eV_a_cell": 1, "some_with_other_sites_or_bonds (which needn't be the next lowest)": [{"r²SCAN+rVV10_energy_above_this_one_eV_a_cell": 1.34, "added_atoms": "3 I bonded to 1 Si. Broken bonds of the surface's own: 1. New ones: 1."}]}, "structure": {"about": "Relaxed in r²SCAN+rVV10, in Cartesian Å, and without its 45 deepest atoms.", "cell": [[11.531, 0.0, 0.0], [-5.766, 9.986, 0.0], [0.0, 0.0, 30.0]], "added": ["I 5.77 1.11 12.96", "I 0.00 4.44 12.96", "I 5.77 7.77 12.96"], "others": ["H -1.92 7.77 12.05", "H 1.92 1.11 12.05", "H 9.61 1.11 12.05", "H 7.69 4.44 12.05", "H 3.84 4.44 12.05", "H 1.92 7.77 12.05", "Si -1.92 7.77 10.55", "Si 9.61 1.11 10.55", "Si 1.92 1.11 10.55", "Si 3.84 4.44 10.55", "Si 1.92 7.77 10.55", "Si 7.69 4.44 10.55", "Si 5.76 1.11 10.48", "Si 0.00 4.44 10.48", "Si 5.76 7.77 10.48", "Si 5.76 5.53 9.77", "Si 0.00 2.21 9.77", "Si 0.00 8.86 9.77", "Si -1.94 5.56 9.77", "Si -3.83 8.89 9.77", "Si 3.83 2.23 9.77", "Si 3.83 8.89 9.77", "Si 7.70 2.23 9.77", "Si 1.93 5.56 9.77"]}, "run_times": ["r²SCAN+rVV10 relaxation of the starting surface in our DFT code, with other functionals' single points (72 atoms): 305 s on 16 vCPUs (AMD EPYC).", "r²SCAN+rVV10 relaxations of a gas in our DFT code, with other functionals' single points, 6 runs (2 to 3 atoms): 29 to 686 s each on 8 vCPUs (AMD EPYC).", "relaxations with the treatment undone, on the learned potential PET-MAD-S (1.6): 97 s on 16 vCPUs (AMD EPYC).", "r²SCAN+rVV10 relaxations of the surfaces that products leave behind, in our DFT code, with other functionals' single points, 2 runs (69 to 70 atoms): 1,516 to 5,534 s each on 16 vCPUs (AMD EPYC).", "HSE06 single points in our DFT code, from r²SCAN+rVV10's states, 2 runs (70 atoms): 48 to 90 s each on one H200.", "a look for atoms to remove, on the learned potential PET-MAD-S (1.6), 2 runs: 21 to 48 s each on 16 vCPUs (AMD EPYC 9755, Intel Xeon).", "basin hopping on the learned potentials PET-MAD-XS and PET-MAD-S (1.6), 2 runs (72 atoms): 567 to 792 s each on 16 vCPUs (AMD EPYC).", "r²SCAN+rVV10 relaxations of a coverage's candidates in our DFT code, with other functionals' single points (72 atoms): 695 s on 16 vCPUs (AMD EPYC).", "relaxations with a learned potential, and not DFT, 2 runs (72 atoms): 1 s each on one shared H100."]}